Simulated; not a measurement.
{"formula": "FeV2O6", "space_group": "C2/c", "property": "Bader charges", "method": {"name": "r²SCAN+U (U = 2.5 eV on Fe and 1 eV on V), with Bader's analysis of the density", "program": "our DFT code", "known_error": "In our tests on over 100 crystals, our DFT code's and VASP's mean charges of an element differed by 0.01 e in the median, and by about 0.3 e at most, in perchlorates, where our DFT code's match a calculation with all the electrons."}, "notes": ["Sites are numbered by element in the order of the structure's list, and are given only where an element's atoms differ by 0.05 e or more.", "A Bader charge is not an oxidation state: in a salt it's usually smaller, and in an alloy it also counts how the atoms share the space.", "Our own script averages the atoms' charges, and gives any maximum of the density on a bond between two like atoms of a non-metal or metalloid to those atoms.", "The remaining notes are on the crystal's structure and ground state.", "In our tests on oxides, the gap in r²SCAN with a U missed measured ones by 0.5 eV on average, and was about as often too wide as too narrow.", "r²SCAN+U can choose the wrong magnetic order, or give one to a crystal that really has none."], "values": {"mean_charges_e": {"Fe": 1.6, "V": 2.31, "O": -1.04}, "charges_of_unlike_sites_e": {"O1": -1.06, "O2": -1.05, "O3": -1.0}, "mean_basin_volumes_Å3": {"Fe": 9.4, "V": 7.5, "O": 16.0}}, "structure": {"cell": {"a": 9.964, "b": 9.056, "c": 5.803, "beta": 110.42}, "sites": [["Fe", "4e", 0, 0.086, 0.25], ["V", "8f", 0.2021, 0.4101, 0.2413], ["O", "8f", 0.1177, 0.0797, 0.647], ["O", "8f", 0.1388, 0.4917, 0.946], ["O", "8f", 0.1458, 0.238, 0.2225]], "relaxed_in": "r²SCAN+U (U = 2.5 eV on Fe and 1 eV on V)", "starting_structure": "a calculated one from the Materials Project"}, "ground_state": {"method": "r²SCAN+U", "program": "our DFT code", "energy_above_hull_meV_per_atom": 15, "magnetic_order": "antiferromagnetic"}, "run_times": {"this_property": ["Our DFT code, r²SCAN+U single point with Bader charges (36 atoms, 84 k-points, spin-polarised): 92 s on 16 vCPUs (AMD EPYC)."]}}